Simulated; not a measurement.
{"formula": "Sc3CoSi2", "space_group": "Pnma", "property": "band gap", "method": {"name": "HSE06, without phonons or spin–orbit coupling", "program": "dft", "known_error": "In our tests HSE06 closed several narrow gaps, of up to 0.3 eV, and an optical one of 0.75 eV. A zero can also be false where the real crystal has a lower symmetry."}, "notes": ["The remaining notes are on the crystal's structure and ground state.", "r²SCAN puts the magnetic metals Cr, Fe and Co too low in energy beside many of their compounds, so one that has been made can seem unstable, most of all where that element is among its competing phases.", "r²SCAN can give a metal moments that are too large, or that the real one lacks, and can choose the wrong order."], "caution": "Some of these results are doubtful; see the notes after them.", "structure": {"cell": {"a": 10.698, "b": 4.019, "c": 9.908}, "sites": [["Sc", "4c", 0.0516, 0.25, 0.1324], ["Sc", "4c", 0.2266, 0.25, 0.8058], ["Sc", "4c", 0.3668, 0.25, 0.0701], ["Co", "4c", 0.1223, 0.25, 0.3821], ["Si", "4c", 0.3112, 0.25, 0.5039], ["Si", "4c", 0.4868, 0.25, 0.8266]], "relaxed_in": "r²SCAN", "starting_structure": "a calculated one from the Alexandria database"}, "values": {"band_gap_eV": 0.0, "sizes_of_the_largest_moments_within_atomic_spheres_μB": {"Co": 1.47, "Sc": 0.22}}, "ground_state": {"method": "r²SCAN", "program": "dft", "energy_above_hull_meV_per_atom": 62, "band_gap_eV": 0.0, "magnetic_order": "ferrimagnetic", "kind_of_order_is_decided_in_this_method": false}, "notes_on_the_results": {"notes": ["Neither spin has a gap at the Fermi level in HSE06.", "HSE06's run for the gap ends with other moments than the ground state's: the net moment per formula unit goes from 0.17 to 0.63 μB.", "The remaining notes are on the crystal's structure and ground state.", "The magnetic order is undecided, since the lowest states are too close to rank with confidence."]}, "run_times": {"this_property": ["HSE06 single point with band energies (24 atoms, 63 k-points, bands at 15 k-points, spin-polarised): 42 min on 32 vCPUs (AMD EPYC).", "HSE06 single point (24 atoms, 63 k-points, spin-polarised): 8.4 min on 32 vCPUs (AMD EPYC).", "Together these used 27 vCPU-hours."]}}